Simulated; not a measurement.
{"formula": "NaOH·H2O", "space_group": "Pbca", "property": "refractive index and optical absorption", "method": {"name": "r²SCAN+rVV10 by independent particles, moved to HSE06's gap, without excitons, local fields, phonons or spin–orbit coupling", "program": "dft", "known_error": "In our tests on 54 crystals with direct gaps over 1.2 eV, it missed the refractive index measured below the gap by 3% on average, while Abbe numbers were about a quarter too high, and absorption near the edge was often only half the measured."}, "notes": ["Local fields would lower the index and the absorption most for light polarised perpendicular to its layers. In our tests on four layered semiconductors, that index less the one within the layers was 0.2 to 0.6 too high, so a large birefringence may be half the real one, and a small one many times too small or of the wrong sign.", "The onsets share the error of HSE06's gap. In our tests on 19 crystals other than halides to which it gave over 6 eV, HSE06 missed the measured gap, mostly an edge of absorption, by 0.65 eV on average, and was usually too narrow.", "The remaining notes are on the crystal's structure and ground state.", "The gap in r²SCAN+rVV10 is typically 20 to 30% too narrow, by our tests."], "values": {"refractive_index_at_long_wavelengths": 1.47, "electronic_permittivity": 2.16, "refractive_index_at_589_nm": 1.48, "refractive_index_at_589_nm_by_polarisation": {"along a": 1.48, "along b": 1.46, "along c": 1.5}, "birefringence_at_long_wavelengths": 0.037, "birefringence_at_589_nm": 0.04, "abbe_number": 65, "onset_of_direct_absorption_at_1_per_μm_eV": 6.32, "onset_above_band_gap_eV": 0.06, "onset_of_direct_absorption_at_10_per_μm_eV": 7.16, "direct_absorption_at_589_nm_per_μm": 0, "efficiency_of_an_ideal_solar_cell_0.5_μm_thick_by_direct_absorption_percent": 0.0}, "structure": {"cell": {"a": 5.877, "b": 11.24, "c": 6.185}, "sites": [["Na", "8c", 0.2166, 0.0541, 0.1383], ["O", "8c", 0.0397, 0.6123, 0.8663], ["O", "8c", 0.1347, 0.6322, 0.4567], ["H", "8c", 0.049, 0.6337, 0.7089], ["H", "8c", 0.1154, 0.131, 0.5733], ["H", "8c", 0.1184, 0.7161, 0.4237]], "relaxed_in": "r²SCAN+rVV10", "starting_structure": "a calculated one from the Materials Project"}, "ground_state": {"method": "r²SCAN+rVV10", "program": "dft", "energy_above_hull_meV_per_atom": 0, "magnetic_order": "none"}, "notes_on_the_results": {"notes": ["Every transition is moved up by 1.28 eV, which makes the least direct gap 6.28 eV, as in HSE06. The band gap in HSE06 is 6.26 eV, and without phonons nothing is absorbed between the two.", "The transition across r²SCAN+rVV10's least direct gap, at Γ, is allowed: its Kane energy 2|p|²/m is 1.25 eV, as a mean over polarisations (3.7 along a, 0.00 along b and 0.00 along c). Another strong transition lies only 0.04 eV higher, and isn't counted.", "Some polarisation reaches 1 per μm at 6.28 eV, and at 7.02 eV all of them do, a spread of 0.74 eV. By axis, it is first reached at 6.28 eV along a, 7.02 eV along b and 6.33 eV along c.", "Up to 13 eV, the mean ε₂, smoothed, has a peak of 1.5 at 11.9 eV."]}, "run_times": {"this_property": ["HSE06 single point with band energies (48 atoms, 18 k-points, bands at 7 k-points): 32 s on 16 vCPUs (AMD EPYC).", "r²SCAN+rVV10 single point with independent-particle optics, 2 runs (48 atoms, 48 k-points): 21 s (1 k-point for the optics, 74 empty bands) and 3.9 min (107 empty bands) on 16 vCPUs (AMD EPYC).", "Together these used 76 vCPU-minutes."]}}